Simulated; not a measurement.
{"formula": "ZrTi3N4", "space_group": "Pm-3m", "property": "surface energy and work function", "of": {"face": "(1 0 0)", "terminations": ["Ti2N2, with ZrTiN2 at 2.17 Å beneath it as cut", "ZrTiN2, with Ti2N2 at 2.17 Å beneath it as cut"]}, "method": {"name": "r²SCAN on a slab", "program": "dft", "known_error": "In our r²SCAN tests, work functions were 0.2 eV too low on average and up to 0.7 (37 faces of 16 crystals), and five elements' mean surface energies within 21% of measurement; compounds' are untested."}, "notes": ["The surface stress is rough: in our test on one face of a metal, it went from 0.8 to 1.9 N/m with the mesh and the thickness.", "The cut breaks 21.2 Ti–Ti (3.07 Å), 21.2 Zr–Ti (3.07 Å), 15.9 Ti–N (2.17 Å) and 5.3 Zr–N (2.17 Å) bonds per nm², for the two new faces together.", "The slab's two sides differ, so its energy and stress are their means, and any pair of numbers is in the order of the terminations.", "The slab is bare and stoichiometric. A learned potential (PET-OMat) chose its cut and starting positions, from which r²SCAN relaxed it, with its middle held. A reconstruction may have been missed, and no other thickness was tried."], "structure": {"cell": {"a": 4.343}, "sites": [["Zr", "1a", 0, 0, 0], ["Ti", "3c", 0, 0.5, 0.5], ["N", "1b", 0.5, 0.5, 0.5], ["N", "3d", 0.5, 0, 0]], "relaxed_in": "r²SCAN", "starting_structure": "an ordered model of a disordered alloy, made by putting other elements into a structure from the Materials Project or the Crystallography Open Database and relaxing it with the learned potential PET-OMat", "slab": {"atoms": 24, "thickness_A": 13.0, "surface_cell": {"a": 4.34, "b": 4.34, "gamma": 90.0}}}, "values": {"mean_surface_energy_J_per_m2": 1.45, "work_function_eV": [2.9, 2.17], "mean_tensile_surface_stress_averaged_over_directions_N_per_m": 3.4, "outer_atoms_move_out_from_slab_middle_A": [{"Ti": -0.15, "N": 0.02}, {"Zr": -0.04, "Ti": -0.23, "N": 0.01}]}, "ground_state": {"method": "r²SCAN", "program": "dft", "energy_above_hull_meV_per_atom": 74, "magnetic_order": "none"}, "run_times": {"this_property": ["The learned potential PET-OMat, first guess at the structure, which DFT may not use (8 atoms): 8 s on 4 vCPUs (Intel Xeon).", "The learned potential PET-OMat, screening and relaxations of candidate slabs, 3 runs (at most 112 atoms): from 25 s to 47 s (both of those: 1 face) on 16 vCPUs, summing to 1.9 min.", "r²SCAN relaxation in a fixed cell, 3 runs (cell with vacuum): from 11 s (24 atoms, 81 k-points, 5 steps) to 68 s (48 atoms, 36 k-points, 7 steps) on 16 vCPUs (AMD EPYC), summing to 2.1 min.", "r²SCAN single point, 3 runs (cell with vacuum): from 12 s (24 atoms, 169 k-points) to 65 s (48 atoms, 78 k-points) on 16 vCPUs (AMD EPYC), summing to 2.0 min.", "r²SCAN single point, 3 runs (8 atoms): from 9 s (2,535 k-points) to 24 s (2,652 k-points) on 4 vCPUs (AMD EPYC), summing to 56 s.", "Together these used 1.7 vCPU-hours.", "These runs were for 3 cuts of its faces together."]}}